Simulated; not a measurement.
{"material": "amorphous BeO on monolayer MoS₂", "family": "amorphous insulators on monolayer channels", "design": {"channel": "MoS2", "host": "Be", "guest": null, "share": 0.3, "nitrogen": 0}, "what": "one periodic stack of amorphous BeO and monolayer MoS₂, with two interfaces", "formula": "Be84Mo12H8O88S24", "method": "A stack is periodic, with one perfect trigonal prismatic sheet of 12 formula units between the two faces of a film of the insulator. The film was melted and quenched alone by the learned potential PET-MAD, with every mass set to 25 u, and four hydrogens on each face, which extra anions balance (two H₂O in an oxide). Restraints kept it within 21 Å, the anions apart, and each hydrogen on an anion near its face. That potential, with D3's dispersion, laid the sheet on the film and set the stack's height. Then r²SCAN+rVV10 relaxed its atoms for up to about eight steps at Γ, and r²SCAN at one other k-point lined up the sheet and the film's middle by the potentials at their atoms. The insulator's edges are medians over 6 cells of the glass alone, which PET-MAD quenched and r²SCAN relaxed. They are from PBE0 with 1/ε∞ of exact exchange, in one snapshot of PET-MAD's zero-point and 300 K vibrations. The sheet is cut from the 2H crystal, as r²SCAN+rVV10 relaxes that. Its edges are the free sheet's in HSE06, each moved as spin–orbit coupling moves r²SCAN's. The code is our DFT code, but for the crystal, the spin–orbit shifts and the glass's ε∞, which are VASP's.", "check_against_measurements": {"summary": "This method failed its check, against 20 barriers for holes by photoemission on MoS₂ and WS₂ of one or more layers. A change of insulator was 1.31 eV off (root mean square), where 0.5 was allowed and predicting no change gives 1.28. The values were 1.0 eV off, and the worst, one each of TiO₂ and ZnO, 2.5 eV. Three changes of channel on silica were 0.95 eV off, against 0.57. Six conduction edges by internal photoemission were from 0.4 eV too low to 1.4 eV too high. These figures are from before hydrogen was tethered to the anions in the melt. The channel's gap, which the barrier for electrons subtracts, is unchecked, as are the density, the permittivity and the bonds.", "properties": {}}, "caveats": ["The barriers rest on the dipoles of the film's faces, which the potential and the assumed amount of hydrogen set, and the standard errors leave that out. The potential feels no long-range field, and nothing keeps a film unpolarised. So a stack's barriers are for the film's middle, between faces whose own can differ by 2 eV. An insulator that is grown on a sheet may meet it quite differently, and its screening of the sheet's gap isn't included.", "A stack has a gap if r²SCAN gives it over 0.3 eV at its one k-point. The others are averaged in, and the mean is unsound if they are the majority.", "By our own rule, a cell is partly crystallised if its cations' strongest Bragg peak is over half a perfect crystal's. Glassy ones have 0.15 to 0.4 of it, and some lie between.", "The hybrid's gaps of these glasses can miss those of real films by about 2 eV either way. Silica's is 9.9 eV against a measured 8.9 (Afanas'ev and Stesmans, 2000).", "The quick quench leaves defects in some films, such as molecules of water, or silicon with under four anions."], "this_stack": {"electron_barrier_ev": 4.758, "hole_barrier_ev": 1.489, "r2scan_gap_at_one_k_point_ev": 1.28}, "mean_of_all_stacks": {"electron_barrier_ev": 4.102, "hole_barrier_ev": 2.145, "percent_with_a_gap": 100.0}, "partly_crystallised": false, "strongest_bragg_peak_of_the_cations": 0.134, "closest_pair_across_without_hydrogen": {"atoms": "S–Be", "angstrom": 2.84}, "hydrogens_on_no_anion": 0, "oxygens_with_two_or_more_hydrogens": 0, "quench_ps": 15.0, "structure_from_learned_potential": {"lattice_angstrom": [[11.0, 0.0, 0.0], [-5.5, 9.526, 0.0], [0.0, 0.0, 25.329]], "sites_fractional": [["Mo", 0.1592, 0.6603, 0.0706], ["S", 0.8252, 0.3266, 0.009], ["S", 0.8231, 0.3238, 0.1307], ["Mo", 0.3251, 0.9937, 0.0706], ["S", 0.9919, 0.6604, 0.0092], ["S", 0.9933, 0.662, 0.1316], ["Mo", 0.158, 0.1606, 0.0708], ["S", 0.8252, 0.8287, 0.01], ["S", 0.8253, 0.8281, 0.1324], ["Mo", 0.3248, 0.4934, 0.0709], ["S", 0.9914, 0.1604, 0.0094], ["S", 0.9919, 0.1609, 0.1323], ["Mo", 0.492, 0.8276, 0.0707], ["S", 0.1585, 0.4936, 0.0094], ["S", 0.1582, 0.4936, 0.1318], ["Mo", 0.49, 0.3254, 0.071], ["S", 0.1585, 0.9942, 0.0093], ["S", 0.1589, 0.9946, 0.1321], ["Mo", 0.658, 0.6607, 0.0711], ["S", 0.3247, 0.3269, 0.0095], ["S", 0.3244, 0.3268, 0.1322], ["Mo", 0.8249, 0.9948, 0.0711], ["S", 0.4919, 0.6604, 0.0095], ["S", 0.4915, 0.6611, 0.1322], ["Mo", 0.6569, 0.159, 0.0701], ["S", 0.3253, 0.827, 0.0093], ["S", 0.3255, 0.8276, 0.1319], ["Mo", 0.8245, 0.4928, 0.0707], ["S", 0.4908, 0.1601, 0.009], ["S", 0.4914, 0.1597, 0.1321], ["Mo", 0.9922, 0.828, 0.0707], ["S", 0.6566, 0.4923, 0.0103], ["S", 0.6564, 0.4933, 0.1321], ["Mo", 0.9919, 0.3266, 0.0707], ["S", 0.6585, 0.9934, 0.0092], ["S", 0.6578, 0.9944, 0.1322], ["O", 0.4123, 0.3735, 0.7224], ["Be", 0.1342, 0.3099, 0.6067], ["O", 0.4034, 0.4915, 0.4849], ["Be", 0.3678, 0.5498, 0.6325], ["Be", 0.7803, 0.5218, 0.8931], ["O", 0.1289, 0.5087, 0.2635], ["O", 0.8288, 0.4746, 0.232], ["Be", 0.7227, 0.7111, 0.2992], ["Be", 0.1199, 0.4528, 0.6825], ["O", 0.7652, 0.174, 0.3646], ["Be", 0.8954, 0.1409, 0.3677], ["Be", 0.0837, 0.8661, 0.7092], ["Be", 0.2522, 0.5532, 0.3915], ["O", 0.7521, 0.7322, 0.8077], ["O", 0.8751, 0.5608, 0.8438], ["O", 0.3984, 0.7061, 0.6278], ["O", 0.6815, 0.5663, 0.7154], ["Be", 0.6401, 0.6209, 0.6642], ["O", 0.0451, 0.0258, 0.4928], ["O", 0.5455, 0.948, 0.5741], ["Be", 0.6542, 0.3896, 0.4328], ["O", 0.2962, 0.9259, 0.4923], ["O", 0.5838, 0.4487, 0.5362], ["Be", 0.5899, 0.556, 0.5777], ["Be", 0.2706, 0.0239, 0.6449], ["O", 0.0973, 0.546, 0.5394], ["Be", 0.2943, 0.6794, 0.6735], ["O", 0.0351, 0.4796, 0.7311], ["Be", 0.8869, 0.9445, 0.497], ["Be", 0.4475, 0.9042, 0.5135], ["Be", 0.7518, 0.3027, 0.2432], ["O", 0.7498, 0.9542, 0.7494], ["Be", 0.6664, 0.5035, 0.3548], ["Be", 0.4901, 0.195, 0.3054], ["Be", 0.9741, 0.3914, 0.2792], ["Be", 0.8246, 0.5885, 0.6991], ["Be", 0.8159, 0.3041, 0.5003], ["Be", 0.7312, 0.6609, 0.4425], ["Be", 0.0782, 0.5135, 0.4774], ["O", 0.3851, 0.2146, 0.3405], ["O", 0.0683, 0.7026, 0.2883], ["O", 0.801, 0.2149, 0.7031], ["O", 0.9282, 0.0919, 0.314], ["O", 0.6145, 0.2911, 0.2657], ["O", 0.381, 0.5337, 0.381], ["Be", 0.5472, 0.0081, 0.4184], ["O", 0.9819, 0.6998, 0.7009], ["O", 0.0136, 0.8162, 0.8443], ["Be", 0.9939, 0.5964, 0.55], ["O", 0.5739, 0.6876, 0.5527], ["Be", 0.4936, 0.1786, 0.6624], ["Be", 0.2422, 0.4292, 0.482], ["O", 0.1988, 0.5114, 0.4467], ["O", 0.3525, 0.7927, 0.2926], ["O", 0.9813, 0.6933, 0.3753], ["Be", 0.6305, 0.1899, 0.5685], ["O", 0.8587, 0.253, 0.2525], ["O", 0.1272, 0.9868, 0.6709], ["O", 0.1285, 0.1696, 0.5943], ["Be", 0.2779, 0.1743, 0.5877], ["Be", 0.7356, 0.4115, 0.8208], ["O", 0.6882, 0.3647, 0.8885], ["Be", 0.158, 0.731, 0.3971], ["O", 0.0408, 0.3173, 0.6496], ["O", 0.5987, 0.7324, 0.3154], ["O", 0.9208, 0.431, 0.3286], ["Be", 0.9258, 0.064, 0.7411], ["Be", 0.3851, 0.4938, 0.7325], ["Be", 0.4516, 0.9398, 0.7118], ["Be", 0.6936, 0.8037, 0.52], ["O", 0.7782, 0.657, 0.9068], ["O", 0.4969, 0.141, 0.5364], ["O", 0.1723, 0.6189, 0.3587], ["Be", 0.8207, 0.1072, 0.278], ["Be", 0.5465, 0.0121, 0.6313], ["O", 0.4926, 0.6001, 0.7722], ["Be", 0.81, 0.8732, 0.7811], ["O", 0.0569, 0.7549, 0.5472], ["O", 0.2859, 0.5223, 0.6967], ["O", 0.4, 0.7428, 0.5187], ["O", 0.474, 0.1095, 0.425], ["O", 0.1055, 0.9758, 0.3257], ["Be", 0.8498, 0.7194, 0.8489], ["Be", 0.0256, 0.0273, 0.6365], ["Be", 0.478, 0.7821, 0.5777], ["Be", 0.236, 0.0882, 0.3524], ["O", 0.6693, 0.9926, 0.2839], ["O", 0.3824, 0.219, 0.6372], ["Be", 0.8138, 0.7811, 0.6195], ["O", 0.6766, 0.5513, 0.2978], ["O", 0.3018, 0.7674, 0.7266], ["Be", 0.4557, 0.4808, 0.4245], ["Be", 0.8919, 0.3131, 0.7543], ["Be", 0.0952, 0.0959, 0.4376], ["Be", 0.4441, 0.3596, 0.5033], ["Be", 0.5258, 0.6297, 0.3593], ["O", 0.6232, 0.5924, 0.3955], ["O", 0.2763, 0.8796, 0.3863], ["O", 0.4851, 0.0593, 0.3154], ["O", 0.9918, 0.1546, 0.415], ["O", 0.7775, 0.9606, 0.5299], ["O", 0.5885, 0.2758, 0.712], ["Be", 0.4095, 0.2113, 0.4035], ["O", 0.1333, 0.5908, 0.6455], ["O", 0.6261, 0.1951, 0.6285], ["O", 0.6936, 0.388, 0.3745], ["O", 0.402, 0.0056, 0.665], ["Be", 0.6739, 0.0401, 0.7309], ["Be", 0.1427, 0.1685, 0.5259], ["Be", 0.1733, 0.5477, 0.5889], ["O", 0.7891, 0.5622, 0.4573], ["O", 0.7124, 0.7842, 0.6599], ["O", 0.7776, 0.7924, 0.473], ["O", 0.8326, 0.4673, 0.6632], ["O", 0.9495, 0.8933, 0.5977], ["Be", 0.9107, 0.1932, 0.6698], ["Be", 0.1581, 0.7835, 0.5012], ["Be", 0.0115, 0.2668, 0.458], ["O", 0.8766, 0.8152, 0.3006], ["Be", 0.5635, 0.3951, 0.7397], ["O", 0.3129, 0.2139, 0.5263], ["O", 0.4896, 0.5085, 0.634], ["Be", 0.689, 0.0334, 0.5316], ["O", 0.8378, 0.4849, 0.5552], ["O", 0.6183, 0.4415, 0.7978], ["Be", 0.0084, 0.5877, 0.34], ["Be", 0.7307, 0.9181, 0.6835], ["O", 0.2498, 0.4591, 0.5907], ["O", 0.2343, 0.0055, 0.5826], ["Be", 0.9687, 0.9761, 0.3109], ["Be", 0.6406, 0.5918, 0.7805], ["Be", 0.7276, 0.2953, 0.6747], ["O", 0.9433, 0.3604, 0.4644], ["O", 0.9095, 0.0521, 0.6742], ["O", 0.4841, 0.3516, 0.4384], ["O", 0.5476, 0.0435, 0.7583], ["O", 0.9711, 0.973, 0.7748], ["Be", 0.0247, 0.6832, 0.8331], ["Be", 0.2317, 0.8182, 0.77], ["O", 0.601, 0.9551, 0.6778], ["O", 0.6876, 0.3148, 0.4774], ["Be", 0.1576, 0.6079, 0.7587], ["Be", 0.5871, 0.8629, 0.3184], ["Be", 0.7917, 0.3271, 0.3606], ["Be", 0.7961, 0.5126, 0.6087], ["Be", 0.0642, 0.9185, 0.7976], ["Be", 0.6256, 0.2054, 0.76], ["Be", 0.3086, 0.9887, 0.4317], ["O", 0.1274, 0.286, 0.4976], ["Be", 0.336, 0.0647, 0.5321], ["O", 0.7678, 0.3097, 0.788], ["Be", 0.0745, 0.8856, 0.5745], ["Be", 0.4439, 0.6327, 0.5143], ["Be", 0.2018, 0.6599, 0.2966], ["O", 0.1746, 0.914, 0.7612], ["Be", 0.9389, 0.6359, 0.4325], ["Be", 0.6916, 0.4511, 0.2625], ["Be", 0.0102, 0.8061, 0.3234], ["Be", 0.7213, 0.4601, 0.5133], ["O", 0.2328, 0.0948, 0.4162], ["Be", 0.3937, 0.912, 0.3421], ["O", 0.7406, 0.6157, 0.6121], ["Be", 0.6257, 0.0638, 0.3296], ["O", 0.1516, 0.6857, 0.8065], ["O", 0.9728, 0.2206, 0.7658], ["O", 0.583, 0.0072, 0.477], ["Be", 0.5606, 0.1543, 0.4804], ["O", 0.7618, 0.1942, 0.5441], ["Be", 0.0037, 0.57, 0.6812], ["O", 0.085, 0.6692, 0.4552], ["Be", 0.419, 0.3594, 0.6631], ["O", 0.5374, 0.9152, 0.3704], ["H", 0.0115, 0.6588, 0.2575], ["H", 0.3819, 0.8466, 0.2605], ["H", 0.8517, 0.509, 0.1964], ["H", 0.1632, 0.5029, 0.2292], ["H", 0.6956, 0.6577, 0.9181], ["H", 0.5914, 0.3159, 0.8985], ["H", 0.0352, 0.2411, 0.7949], ["H", 0.5049, 0.6919, 0.7769]]}, "structure_after_r2scan": {"lattice_angstrom": [[11.0, 0.0, 0.0], [-5.5, 9.526, 0.0], [0.0, 0.0, 25.329]], "sites_fractional": [["Mo", 0.1239, 0.6448, 0.0689], ["S", 0.7897, 0.3106, 0.0075], ["S", 0.7875, 0.3093, 0.1301], ["Mo", 0.289, 0.9779, 0.0692], ["S", 0.9567, 0.645, 0.0072], ["S", 0.9581, 0.6471, 0.1293], ["Mo", 0.1228, 0.1449, 0.0696], ["S", 0.7889, 0.8136, 0.0083], ["S", 0.7903, 0.8122, 0.1315], ["Mo", 0.29, 0.4782, 0.0695], ["S", 0.9559, 0.1446, 0.008], ["S", 0.9567, 0.1453, 0.1316], ["Mo", 0.4565, 0.8117, 0.0695], ["S", 0.1232, 0.4774, 0.0076], ["S", 0.123, 0.4783, 0.1308], ["Mo", 0.4558, 0.311, 0.0698], ["S", 0.1228, 0.979, 0.0073], ["S", 0.1225, 0.978, 0.131], ["Mo", 0.6233, 0.6455, 0.0699], ["S", 0.2897, 0.3114, 0.008], ["S", 0.2894, 0.3114, 0.1314], ["Mo", 0.7894, 0.9789, 0.0701], ["S", 0.4568, 0.645, 0.0079], ["S", 0.4563, 0.6452, 0.1314], ["Mo", 0.6216, 0.1439, 0.069], ["S", 0.2904, 0.8118, 0.0074], ["S", 0.2894, 0.8114, 0.131], ["Mo", 0.7892, 0.4776, 0.0689], ["S", 0.4555, 0.145, 0.0075], ["S", 0.4552, 0.1437, 0.1311], ["Mo", 0.9561, 0.8128, 0.0688], ["S", 0.6215, 0.4778, 0.0083], ["S", 0.6233, 0.4782, 0.1313], ["Mo", 0.9562, 0.3111, 0.0696], ["S", 0.623, 0.9778, 0.0077], ["S", 0.622, 0.9785, 0.1314], ["O", 0.4193, 0.3753, 0.7231], ["Be", 0.1413, 0.3137, 0.6065], ["O", 0.4101, 0.4957, 0.4848], ["Be", 0.3743, 0.5531, 0.6332], ["Be", 0.7803, 0.5231, 0.8934], ["O", 0.1391, 0.5106, 0.2642], ["O", 0.8346, 0.4797, 0.2314], ["Be", 0.73, 0.7143, 0.2988], ["Be", 0.1264, 0.4549, 0.683], ["O", 0.7756, 0.1786, 0.3621], ["Be", 0.9053, 0.1447, 0.3664], ["Be", 0.0912, 0.8691, 0.711], ["Be", 0.259, 0.5555, 0.3914], ["O", 0.7575, 0.7349, 0.809], ["O", 0.88, 0.562, 0.8458], ["O", 0.4071, 0.7106, 0.6294], ["O", 0.6883, 0.5692, 0.7164], ["Be", 0.6472, 0.6244, 0.6652], ["O", 0.0536, 0.0286, 0.4925], ["O", 0.5541, 0.9515, 0.5749], ["Be", 0.6608, 0.3914, 0.4326], ["O", 0.3017, 0.9303, 0.4919], ["O", 0.5903, 0.4526, 0.5363], ["Be", 0.597, 0.5593, 0.5784], ["Be", 0.2772, 0.0253, 0.646], ["O", 0.1009, 0.5468, 0.5389], ["Be", 0.3006, 0.6823, 0.6742], ["O", 0.0424, 0.4828, 0.7318], ["Be", 0.8956, 0.9466, 0.4982], ["Be", 0.4561, 0.9065, 0.5144], ["Be", 0.7608, 0.3084, 0.2419], ["O", 0.7577, 0.9584, 0.751], ["Be", 0.675, 0.5075, 0.3553], ["Be", 0.4983, 0.1979, 0.3051], ["Be", 0.9831, 0.3941, 0.279], ["Be", 0.8315, 0.5912, 0.7002], ["Be", 0.8222, 0.3057, 0.4995], ["Be", 0.7381, 0.6635, 0.4431], ["Be", 0.0832, 0.515, 0.4769], ["O", 0.3928, 0.2177, 0.3397], ["O", 0.0773, 0.7059, 0.2874], ["O", 0.8084, 0.2178, 0.7041], ["O", 0.9377, 0.0967, 0.312], ["O", 0.6227, 0.2939, 0.2651], ["O", 0.3879, 0.5362, 0.3802], ["Be", 0.5522, 0.0075, 0.4187], ["O", 0.9887, 0.7027, 0.7026], ["O", 0.0186, 0.8183, 0.8464], ["Be", 0.9992, 0.599, 0.5502], ["O", 0.5811, 0.6919, 0.5535], ["Be", 0.5011, 0.1823, 0.6629], ["Be", 0.2484, 0.4325, 0.4825], ["O", 0.2053, 0.5141, 0.4465], ["O", 0.3609, 0.7947, 0.2919], ["O", 0.9856, 0.6963, 0.3742], ["Be", 0.6374, 0.1923, 0.5688], ["O", 0.8677, 0.2583, 0.2506], ["O", 0.1352, 0.9894, 0.6724], ["O", 0.1363, 0.1733, 0.595], ["Be", 0.2854, 0.1777, 0.5884], ["Be", 0.7446, 0.4164, 0.8203], ["O", 0.686, 0.3662, 0.8916], ["Be", 0.1685, 0.7348, 0.3973], ["O", 0.0457, 0.3213, 0.6487], ["O", 0.6055, 0.7347, 0.3146], ["O", 0.9285, 0.436, 0.3273], ["Be", 0.9347, 0.0678, 0.7425], ["Be", 0.3898, 0.4944, 0.7334], ["Be", 0.4612, 0.9459, 0.7129], ["Be", 0.7013, 0.8074, 0.5207], ["O", 0.7769, 0.6583, 0.9077], ["O", 0.504, 0.1436, 0.5364], ["O", 0.1799, 0.6227, 0.3588], ["Be", 0.8284, 0.1122, 0.2773], ["Be", 0.5556, 0.0152, 0.632], ["O", 0.4973, 0.6014, 0.7732], ["Be", 0.8172, 0.8767, 0.7824], ["O", 0.0634, 0.7579, 0.5469], ["O", 0.2917, 0.5215, 0.6966], ["O", 0.4053, 0.7453, 0.5198], ["O", 0.4814, 0.113, 0.4246], ["O", 0.1136, 0.9799, 0.3243], ["Be", 0.8555, 0.7233, 0.85], ["Be", 0.0334, 0.0304, 0.6379], ["Be", 0.4855, 0.7852, 0.5791], ["Be", 0.2432, 0.092, 0.3519], ["O", 0.677, 0.9957, 0.2825], ["O", 0.3921, 0.2243, 0.6373], ["Be", 0.8213, 0.7848, 0.6206], ["O", 0.6838, 0.5545, 0.2981], ["O", 0.3042, 0.7651, 0.7285], ["Be", 0.4614, 0.4839, 0.4247], ["Be", 0.9007, 0.3167, 0.7552], ["Be", 0.1029, 0.0988, 0.4373], ["Be", 0.4504, 0.3619, 0.5037], ["Be", 0.5331, 0.6324, 0.3589], ["O", 0.6316, 0.5972, 0.3953], ["O", 0.2849, 0.8835, 0.3857], ["O", 0.4926, 0.0616, 0.314], ["O", 0.9999, 0.157, 0.414], ["O", 0.7865, 0.9645, 0.5307], ["O", 0.5963, 0.2788, 0.7129], ["Be", 0.417, 0.2151, 0.4029], ["O", 0.1398, 0.5942, 0.6457], ["O", 0.6338, 0.1979, 0.629], ["O", 0.7007, 0.3904, 0.3741], ["O", 0.4089, 0.0087, 0.6662], ["Be", 0.6822, 0.044, 0.7323], ["Be", 0.1501, 0.1717, 0.5259], ["Be", 0.1759, 0.5479, 0.5888], ["O", 0.7965, 0.5651, 0.457], ["O", 0.7197, 0.7876, 0.6612], ["O", 0.7848, 0.7948, 0.4738], ["O", 0.8396, 0.4704, 0.6638], ["O", 0.9572, 0.8964, 0.5986], ["Be", 0.9179, 0.1962, 0.6702], ["Be", 0.1652, 0.7876, 0.5011], ["Be", 0.0178, 0.2687, 0.4571], ["O", 0.8844, 0.8189, 0.2985], ["Be", 0.5698, 0.397, 0.7406], ["O", 0.3198, 0.2171, 0.5266], ["O", 0.497, 0.5127, 0.6349], ["Be", 0.6981, 0.037, 0.5323], ["O", 0.8433, 0.4882, 0.5557], ["O", 0.6246, 0.444, 0.799], ["Be", 0.0152, 0.5926, 0.3393], ["Be", 0.738, 0.9213, 0.6848], ["O", 0.2571, 0.4637, 0.5903], ["O", 0.2421, 0.008, 0.5834], ["Be", 0.977, 0.9801, 0.309], ["Be", 0.6465, 0.5947, 0.7811], ["Be", 0.7356, 0.2982, 0.6753], ["O", 0.9486, 0.3617, 0.4628], ["O", 0.9183, 0.0562, 0.6754], ["O", 0.4911, 0.3554, 0.4378], ["O", 0.5553, 0.0471, 0.76], ["O", 0.9782, 0.9751, 0.7762], ["Be", 0.0304, 0.6856, 0.8351], ["Be", 0.2376, 0.8192, 0.7723], ["O", 0.6086, 0.9588, 0.6791], ["O", 0.6938, 0.3173, 0.4773], ["Be", 0.1637, 0.612, 0.7599], ["Be", 0.597, 0.8666, 0.3177], ["Be", 0.8004, 0.3313, 0.36], ["Be", 0.8019, 0.5149, 0.6094], ["Be", 0.0712, 0.9214, 0.7996], ["Be", 0.6333, 0.2089, 0.761], ["Be", 0.316, 0.9926, 0.4316], ["O", 0.1331, 0.2883, 0.4974], ["Be", 0.343, 0.0676, 0.5325], ["O", 0.7757, 0.3132, 0.7891], ["Be", 0.0817, 0.8878, 0.5754], ["Be", 0.4502, 0.6357, 0.5152], ["Be", 0.2106, 0.6627, 0.2968], ["O", 0.181, 0.9154, 0.7634], ["Be", 0.9457, 0.6406, 0.432], ["Be", 0.6992, 0.4542, 0.2632], ["Be", 0.0171, 0.8101, 0.3228], ["Be", 0.7278, 0.4632, 0.5137], ["O", 0.24, 0.098, 0.4154], ["Be", 0.4016, 0.9153, 0.3414], ["O", 0.7478, 0.6191, 0.6129], ["Be", 0.6339, 0.067, 0.3288], ["O", 0.1569, 0.6871, 0.8088], ["O", 0.981, 0.2241, 0.767], ["O", 0.5892, 0.0085, 0.4771], ["Be", 0.5667, 0.1566, 0.4804], ["O", 0.769, 0.1977, 0.5438], ["Be", 0.0108, 0.5736, 0.6819], ["O", 0.0922, 0.6741, 0.4546], ["Be", 0.4266, 0.3631, 0.6637], ["O", 0.5469, 0.9193, 0.3696], ["H", 0.0199, 0.6619, 0.2567], ["H", 0.39, 0.8503, 0.2601], ["H", 0.8644, 0.5268, 0.1979], ["H", 0.1885, 0.4946, 0.2363], ["H", 0.6883, 0.6542, 0.9121], ["H", 0.5864, 0.3257, 0.8951], ["H", 0.0475, 0.2484, 0.7951], ["H", 0.508, 0.6929, 0.7779]]}, "definitions": "The barrier for holes is the channel's valence edge less the insulator's, and that for electrons is the insulator's conduction edge less the channel's. By our own rule, the glass's valence edge passes over one filled level for every 20 anions, which in oxides usually puts it 0.2 to 0.7 eV under the highest, and with nitrogen can put it further. Its conduction edge passes over up to as many empty levels that are spread over fewer than ten atoms.", "run_times": ["r²SCAN and HSE06 on the channel in our DFT code, 2 runs (3 to 12 atoms): 8 to 30 s each on 16 vCPUs (AMD EPYC, Intel Xeon).", "melt, quench and vibrations of the glass with PET-MAD, 6 runs (152 atoms): 3,662 to 5,825 s each on 4 vCPUs (AMD EPYC).", "r²SCAN relaxation of the glass in our DFT code, 6 runs (152 atoms): 61 to 230 s each on 16 vCPUs (AMD EPYC, Intel Xeon).", "levels of the glass in our DFT code, once with HSE06 and twice with dielectric-dependent PBE0, 6 runs (152 atoms): 126 to 235 s each on 16 vCPUs (AMD EPYC, Intel Xeon).", "melt and quench of the film with PET-MAD, 16 runs (180 atoms): 1,250 to 4,261 s each on 4 vCPUs (AMD EPYC, Intel Xeon).", "relaxation of the sheet on the film with PET-MAD and D3, 16 runs (216 atoms): 590 to 1,308 s each on 4 vCPUs (AMD EPYC, Intel Xeon).", "r²SCAN+rVV10 relaxation of the stack in our DFT code, 16 runs (216 atoms): 37 to 129 s each on 16 vCPUs (AMD EPYC, Intel Xeon)."]}